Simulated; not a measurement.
{"formula": "Cs2Ca(SeO3)2", "space_group": "R-3m", "property": "effective masses", "method": {"name": "r²SCAN without spin–orbit coupling or phonons, as the bare bands' conductivity masses, averaged over each edge's carriers at 300 K", "program": "The DFT code and BoltzTraP2 26.3.1", "known_error": "We have no test on bands as narrow as its holes', whose masses depend strongly on the functional, and whose real carriers often hop as small polarons, while in our tests the electrons' masses of 12 semiconductors were 8% off HSE06's."}, "notes": ["A carrier's mass is the harmonic mean over directions.", "The distance to the next band is the least at one k-point, among the states within 0.1 eV of the edge.", "Coordinates of k are in the reciprocal axes of the conventional cell.", "The remaining notes are on the crystal's structure and ground state.", "The gap in r²SCAN is typically 20 to 30% too narrow, by our tests."], "caution": "Some of these results are doubtful; see the notes after them.", "values": {"electron_mass_mₑ": 2.3, "electron_masses_by_direction_mₑ": {"in the ab plane": 1.8, "along c": 5.3}, "electron_density_of_states_mass_mₑ": 7.6, "effective_density_of_conduction_states_at_300_K_per_cm3": 5.2e+20, "conduction_bottom_at": "near k = (0.29, 0.29, 0)", "distance_to_the_next_conduction_band_eV": 0.2, "hole_mass_mₑ": 5.1, "hole_masses_by_direction_mₑ": {"in the ab plane": 16, "along c": 2.1}, "hole_density_of_states_mass_mₑ": 16, "effective_density_of_valence_states_at_300_K_per_cm3": 1.6e+21, "valence_top_at": "near k = (0.14, 0.14, 1.5)", "distance_to_the_next_valence_band_eV": 0.02}, "structure": {"cell": {"a": 5.919, "c": 20.984}, "sites": [["Cs", "6c", 0, 0, 0.1994], ["Ca", "3a", 0, 0, 0], ["Se", "6c", 0, 0, 0.3707], ["O", "18h", 0.1512, 0.8488, 0.5959]], "relaxed_in": "r²SCAN", "starting_structure": "a calculated one, made by putting other elements into a structure from the Materials Project or the Crystallography Open Database and relaxing it with the learned potential PET-OMat"}, "ground_state": {"method": "r²SCAN", "program": "dft", "energy_above_hull_meV_per_atom": 0, "magnetic_order": "none"}, "notes_on_the_results": {"notes": ["HSE06 puts the valence top at zone-boundary point k = (0, 0, 1.5), so the holes' masses may differ from these."]}, "run_times": {"this_property": ["r²SCAN single point with band energies, 2 runs (11 atoms, 50 k-points): 5 s (bands at 2 k-points) and 10 s (bands at 32 k-points) on 4 vCPUs (Intel Xeon).", "r²SCAN single point with band energies, 4 runs (11 atoms, 50 k-points): from 7 s to 17 s (both of those: bands at 320 k-points) on 16 vCPUs (AMD EPYC), summing to 41 s.", "BoltzTraP2, band interpolation and Boltzmann transport (11 atoms, 5 bands, 464 irreducible k-points): 7 s on 4 vCPUs (Intel Xeon).", "Together these used 12 vCPU-minutes."]}}